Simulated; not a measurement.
{"formula": "LaZn2Al5", "space_group": "Immm", "property": "plasma frequency and Fermi velocity", "method": {"name": "r²SCAN", "program": "The DFT code and BoltzTraP2 26.3.1", "known_error": "In our tests on 28 metals, its plasma frequencies missed the measured ones by 13% in the median and were mostly too high, most of all in the magnets Fe and FeSn, at 1.7 and 2.6 times the measured."}, "notes": ["BoltzTraP2 interpolated the bands from 1976 irreducible k-points. The sums over the Fermi surface are at 300 K, without spin–orbit coupling. The plasma frequency is Drude's, unscreened. All electrons are taken to have one mean free path λ, which isn't calculated. Correlations that make electrons heavier are left out."], "structure": {"cell": {"a": 4.089, "b": 7.334, "c": 9.949}, "sites": [["La", "2a", 0, 0, 0], ["Zn", "4j", 0.5, 0, 0.2477], ["Al", "2d", 0.5, 0, 0.5], ["Al", "8l", 0, 0.186, 0.3579]], "relaxed_in": "r²SCAN", "starting_structure": "a calculated one from the Alexandria database"}, "values": {"plasma_frequency_eV": 5.45, "rms_fermi_velocity_1e5_m_per_s": 6.79, "resistivity_times_mean_free_path_1e-16_ohm_m2": 12.0, "lowest_plasma_frequency_eV": 5.09, "highest_plasma_frequency_eV": 5.76, "resistivity_times_mean_free_path_along_best_axis_1e-16_ohm_m2": 10.5, "resistivity_times_mean_free_path_along_worst_axis_1e-16_ohm_m2": 13.4}, "ground_state": {"method": "r²SCAN", "program": "dft", "energy_above_hull_meV_per_atom": 86, "magnetic_order": "none"}, "notes_on_the_results": {"notes": ["The plasma frequency is 5.76 eV along b, 5.46 along c and 5.09 along a, with a root mean square of 5.45. On their own k-mesh, these sums have 0.46 states per eV and atom at the Fermi level.", "The resistivity times λ is 10.5 × 10⁻¹⁶ Ω m² along b, 12.6 along c and 13.4 along a, with a harmonic mean of 12.0."]}, "run_times": {"this_property": ["r²SCAN single point with band energies (8 atoms, 288 k-points, bands at 98 k-points): 13 s on 4 vCPUs (AMD EPYC).", "r²SCAN single point with band energies, 6 runs (8 atoms, 288 k-points): from 5 s (bands at 244 k-points) to 19 s (bands at 1,976 k-points) on 16 vCPUs, summing to 54 s.", "BoltzTraP2, band interpolation and Boltzmann transport, 4 runs (8 atoms, 6 bands): from 7 s (98 irreducible k-points) to 29 s (1,976 irreducible k-points) on 4 vCPUs (AMD EPYC), summing to 52 s.", "Together these used 19 vCPU-minutes."]}}